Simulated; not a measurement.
{"formula": "Pd6ZnSi", "space_group": "I4/mmm", "property": "optical response and colour of a metal", "method": {"name": "r²SCAN", "program": "dft", "known_error": "In our tests on 21 metals, its reflectance near 633 nm missed the measured one by 4 percentage points in the median, but by 19 to 28 in copper, TiN and AuAl₂, and in an earlier test by 38 in VN."}, "notes": ["The spectrum is that of independent particles, without local fields or spin–orbit coupling. The free electrons' damping isn't calculated, but taken as 0.1 eV. The transitions between bands are smeared by 0.1 eV, and their lifetimes, which would smooth peaks and dips, are left out.", "A reflectance is a flat surface's at normal incidence, and the colour is that of its mirror reflection in daylight. They and ε are means over polarisations. The film is free-standing and has that mean ε, and the sunlight is AM1.5G. The sphere is far smaller than the wavelength, and a value for a range is a mean over photon energy.", "The lowest plasmon is taken as the first energy at which ε₁ rises through zero with an ε₂ under 2, or under 5 if that zero is sharp."], "structure": {"cell": {"a": 4.07, "c": 13.76}, "sites": [["Pd", "4e", 0, 0, 0.2511], ["Pd", "8g", 0, 0.5, 0.1092], ["Zn", "2a", 0, 0, 0], ["Si", "2b", 0, 0, 0.5]], "relaxed_in": "r²SCAN", "starting_structure": "a calculated one from the Alexandria database"}, "values": {"unscreened_plasma_energy_of_free_electrons_eV": 5.68, "least_unscreened_plasma_energy_over_polarisations_eV": 5.63, "polarisation_of_plasmon_and_onset": "none, as they are those of the mean ε", "lowest_plasmon_eV": null, "interband_onset_eV": null, "reflectance_percent": {"450 nm": 54, "550 nm": 56, "633 nm": 61, "650 nm": 62}, "permittivity_at_633_nm": {"ε1": -7.3, "ε2": 16}, "interband_ε2": {"0.5 eV": 47, "0.75 eV": 29, "1 eV": 26, "1.25 eV": 20, "1.5 eV": 18, "2 eV": 15, "3 eV": 10, "5 eV": 5.2}, "plasmonic_quality_−ε1/ε2_at_633_nm": 0.45, "colour_CIELAB": {"L*": 80, "a*": 2, "b*": 3, "C*": 4}, "sunlight_absorbed_by_an_opaque_piece_percent": 34, "daylight_through_a_10_nm_film_percent": 29, "width_of_hyperbolic_range_eV": 0.0, "absorption_of_a_small_sphere_in_water_um2_per_um3": {"400 to 700 nm": 20, "700 to 1350 nm": 5.4}, "mean_interband_ε2_from_800_to_2500_nm": 26}, "ground_state": {"method": "r²SCAN", "program": "dft", "energy_above_hull_meV_per_atom": 86, "magnetic_order": "none"}, "notes_on_the_results": {"notes": ["The free electrons' plasma energy is 5.68 eV (5.7 across c and 5.6 along c). The mean ε₁ first rises through zero at 5.28 eV, but with an ε₂ of 4.9 that is too damped to count as a plasmon. With such a loss a zero counts only if its width is under a fifth of its energy, and this one's width is more than that energy. The mean ε has no plasmon up to 24 eV.", "The mean ε₂ of the transitions between bands is already over 1 at 0.3 eV, the lowest energy that is looked at, so no onset is given.", "The absorption of a small sphere of it in water has no strong, clear peak between 0.5 and 5 eV, but rises to 77 μm² per μm³ by 5 eV. The sphere's plasmon needs ε₁ near −3.5 and a small ε₂.", "From 5.23 eV to 6.26 eV, ε₁ is negative for one polarisation and positive for another. But to count as hyperbolic it has to be larger in size than ε₂ in both, and no such range is 0.05 eV wide. Within that stretch it comes nearest at 5.88 eV, where ε is 0.68 + 4.5i across c and −0.25 + 4.7i along c."]}, "run_times": {"this_property": ["r²SCAN single point with independent-particle optics (8 atoms, 512 k-points, 129 bands, k·p interpolation between the k-points): 92 s on 4 vCPUs (AMD EPYC)."]}}